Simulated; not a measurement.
{"formula": "Cr2GeC", "space_group": "P6_3/mmc", "property": "Bader charges", "method": {"name": "r²SCAN, with Bader's analysis of the density", "program": "our DFT code", "known_error": "In our tests on over 100 crystals, our DFT code's and VASP's mean charges of an element differed by 0.01 e in the median, and by about 0.3 e at most, in perchlorates, where our DFT code's match a calculation with all the electrons."}, "notes": ["A Bader charge is not an oxidation state: in a salt it's usually smaller, and in an alloy it also counts how the atoms share the space.", "Our own script averages the atoms' charges, and gives any maximum of the density on a bond between two like atoms of a non-metal or metalloid to those atoms.", "Electrons between the atoms, as in an electride, count as an atom's unless the density has a maximum there.", "The remaining notes are on the crystal's structure and ground state.", "r²SCAN can give a metal moments that are too large, or that the real one lacks, and can choose the wrong order."], "structure": {"cell": {"a": 3.024, "c": 12.037}, "sites": [["Cr", "4f", "1/3", "2/3", 0.5851], ["Ge", "2c", "1/3", "2/3", 0.25], ["C", "2a", 0, 0, 0]], "relaxed_in": "r²SCAN", "starting_structure": "a calculated one from the Materials Project"}, "values": {"mean_charges_e": {"Cr": 1.11, "Ge": -0.63, "C": -1.58}, "mean_basin_volumes_Å3": {"Cr": 9.3, "Ge": 18.7, "C": 10.4}}, "ground_state": {"method": "r²SCAN", "program": "our DFT code", "energy_above_hull_meV_per_atom": 0, "magnetic_order": "antiferromagnetic"}, "run_times": {"this_property": ["Our DFT code, r²SCAN single point with Bader charges (8 atoms, 1,024 k-points, spin-polarised): 77 s on 4 vCPUs (Intel Xeon)."]}}